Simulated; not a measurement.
{"material": "amorphous Zr₇₃W₂₇", "family": "amorphous metals", "design": {"base": "Zr", "second": "W", "second_percent": 27, "third": null, "third_percent": 0, "fourth": null, "fourth_percent": 0}, "nominal_atomic_percent": {"W": 27.0, "Zr": 73.0}, "method": "One cell of this glass, which learned potentials quenched from the melt and DFT then relaxed. One cell's values scatter about the glass's. So fast a quench leaves more disorder than a real glass has, and the composition may really crystallise or unmix. VASP then calculated the cells in r²SCAN at one k-point, without spin. A cell counts as relaxed if no force is over 0.15 eV/Å. For the moduli, our DFT code relaxed the atoms of this cell further, to a tolerance of 0.01 eV/Å, in r²SCAN at one k-point, at VASP's volume and with spin treated as in VASP. No atom moved by more than 0.10 Å. Our DFT code then relaxed the atoms again under each of six strains, at ±1%. A cell gives no moduli if an atom then moves by over 0.15 Å. One k-point is coarse for a metal, so a finer mesh could move the moduli either way. The moduli are Voigt's averages, an upper bound. Neighbours are counted within the mean of their solid-angle shells, and their means are over the atoms. The mean bond length averages each kind of bond's median. The formation energy is from the elements' crystals and molecules, whose runs had their own cutoff and k-meshes, with no correction.", "check_against_measurements": {"summary": "Against measurements on amorphous metals, this method's mean error, and its root-mean-square error in a change, were: density 3% high and 9% (31 cases); Young's modulus 9% low and 17% (58 cases, and 2 with no value). Over amorphous materials of all sorts, they were 1% high and 2% for 50 bond lengths, and 1% high and 13% for 53 coordination numbers. No formation energy or thermal conductivity was compared. Magnetisations were compared almost only for alloys rich in Fe, Co and Ni. The spins start parallel, so a dilute alloy can keep a moment here and really be no ferromagnet, as Co₄₅Y₅₅ did, with 0.12 T. Moduli for which DFT relaxed the atoms under strain, as here, weren't compared with measurements. In those that were, a learned potential proposed how the atoms shift, which relaxes them less fully, and so gives stiffer values. So this record's method is probably further below measured moduli, on average, than that comparison shows.", "properties": {"density": {"bar": "missed, with an error in a change of 9%, against a bar of 5.5% and 80% for predicting no change", "least_change_taken_as_resolved": "10%"}, "Young's modulus": {"bar": "unchecked", "least_change_taken_as_resolved": "22%"}}}, "atoms_in_the_cell": {"W": 27, "Zr": 73}, "density_g_per_cm3": 9.054, "youngs_modulus_gpa": 70.987, "mean_coordination": 12.44, "mean_bond_length_angstrom": 3.128, "formation_energy_ev_per_atom": 0.189, "bulk_modulus_gpa": 112.009, "shear_modulus_gpa": 25.455, "failures": [], "structure_from_the_learned_potential": {"cubic_cell_side_angstrom": 12.872, "positions_angstrom": {"W": [[5.696, 6.158, 12.208], [0.728, 5.59, 1.706], [6.25, 6.225, 9.555], [3.32, 2.595, 8.252], [4.579, 9.373, 6.313], [6.794, 3.898, 5.715], [3.057, 2.374, 10.832], [3.098, 6.095, 0.148], [4.12, 0.814, 12.565], [2.303, 8.825, 4.535], [9.354, 5.071, 6.451], [5.785, 3.837, 3.208], [9.887, 6.464, 2.364], [4.781, 11.83, 1.145], [5.133, 4.497, 7.715], [3.727, 10.1, 8.539], [5.268, 6.211, 1.982], [2.084, 7.93, 6.921], [3.212, 4.565, 2.649], [11.638, 2.808, 11.967], [12.821, 7.992, 5.443], [12.269, 1.209, 0.939], [2.663, 7.305, 2.43], [4.301, 7.207, 8.072], [0.077, 10.97, 12.55], [8.12, 5.428, 11.09], [5.987, 11.625, 8.646]], "Zr": [[8.113, 3.882, 8.485], [1.453, 7.29, 9.522], [3.711, 0.054, 6.564], [1.825, 10.157, 2.186], [4.409, 6.229, 5.062], [5.979, 1.621, 7.704], [7.783, 4.733, 1.06], [8.869, 2.73, 11.643], [4.565, 8.836, 0.676], [10.472, 6.412, 12.726], [7.506, 7.949, 1.371], [5.857, 3.269, 10.458], [3.838, 3.13, 5.393], [10.453, 12.698, 11.913], [7.495, 9.182, 5.205], [9.993, 7.708, 5.627], [8.675, 3.268, 3.683], [11.201, 3.212, 7.031], [0.367, 5.491, 11.746], [11.801, 10.474, 4.82], [7.657, 6.241, 3.885], [3.892, 11.539, 4.034], [2.857, 10.934, 12.117], [6.767, 0.467, 11.367], [3.806, 1.644, 2.632], [1.195, 10.305, 9.854], [11.189, 1.605, 9.49], [5.048, 8.746, 3.512], [1.612, 10.684, 6.582], [6.287, 1.243, 4.453], [11.96, 9.16, 7.756], [4.787, 3.663, 0.38], [11.334, 1.604, 4.0], [1.137, 8.262, 12.644], [6.675, 9.083, 8.464], [6.602, 11.739, 6.046], [1.001, 2.471, 6.274], [2.282, 5.121, 7.365], [4.192, 8.193, 10.713], [1.662, 3.173, 0.268], [12.109, 6.097, 7.438], [9.534, 9.4, 2.979], [8.882, 10.444, 10.28], [11.225, 5.127, 4.425], [1.177, 0.436, 8.375], [8.806, 1.583, 6.293], [3.461, 5.093, 10.331], [8.541, 0.287, 8.964], [8.21, 11.19, 0.534], [6.725, 11.249, 2.882], [1.34, 5.763, 4.528], [11.588, 11.632, 2.039], [6.67, 1.454, 1.374], [11.209, 3.942, 1.568], [10.57, 9.504, 0.04], [9.152, 12.306, 4.191], [11.523, 0.004, 6.598], [9.189, 7.173, 8.754], [1.818, 0.058, 1.375], [0.71, 3.437, 9.472], [6.976, 6.574, 6.782], [10.782, 4.772, 9.961], [5.795, 10.724, 11.349], [7.689, 8.171, 11.362], [0.812, 0.529, 11.304], [12.364, 7.997, 2.602], [11.568, 11.512, 9.503], [3.907, 12.866, 9.732], [9.325, 10.71, 7.126], [11.573, 8.238, 10.525], [1.14, 12.823, 4.429], [0.957, 2.92, 3.194], [9.571, 1.228, 1.51]]}}, "structure_relaxed_by_dft": {"cubic_cell_side_angstrom": 12.87, "positions_angstrom": {"W": [[5.724, 6.191, 12.18], [0.704, 5.543, 1.608], [6.263, 6.259, 9.528], [3.183, 2.492, 8.11], [4.55, 9.173, 6.165], [6.702, 3.911, 5.714], [3.38, 2.236, 10.653], [3.133, 6.056, 0.073], [4.08, 0.742, 12.538], [2.379, 8.651, 4.494], [9.23, 5.086, 6.306], [5.757, 3.77, 3.22], [9.841, 6.458, 2.378], [4.767, 11.864, 1.25], [5.041, 4.529, 7.678], [3.677, 9.849, 8.456], [5.281, 6.133, 1.956], [1.946, 7.836, 6.835], [3.177, 4.499, 2.568], [11.893, 3.133, 11.962], [12.682, 7.958, 5.372], [12.215, 1.27, 0.836], [2.647, 7.249, 2.357], [4.207, 7.141, 8.055], [0.046, 11.044, 12.58], [8.114, 5.551, 11.159], [6.722, 11.991, 8.846]], "Zr": [[8.049, 4.028, 8.429], [1.435, 7.23, 9.442], [3.68, 0.103, 6.49], [1.801, 10.175, 2.253], [4.303, 6.149, 5.013], [5.938, 1.755, 7.766], [7.743, 4.651, 1.124], [9.062, 2.82, 11.815], [4.603, 8.877, 0.702], [10.487, 6.367, 12.666], [7.518, 7.848, 1.286], [6.107, 3.331, 10.51], [3.692, 3.115, 5.306], [10.557, 12.812, 11.956], [7.466, 9.307, 5.283], [9.936, 7.802, 5.607], [8.683, 3.236, 3.815], [11.018, 3.22, 7.049], [0.418, 5.618, 11.644], [11.9, 10.486, 4.756], [7.611, 6.219, 3.912], [3.95, 11.371, 4.101], [2.859, 10.861, 12.202], [6.815, 0.492, 11.396], [3.776, 1.553, 2.624], [1.228, 10.192, 9.864], [11.499, 1.612, 9.505], [5.176, 8.575, 3.472], [1.69, 10.578, 6.515], [6.269, 1.169, 4.458], [11.907, 9.321, 7.695], [4.833, 3.604, 0.328], [11.39, 1.509, 3.971], [1.129, 8.28, 12.659], [6.486, 9.19, 8.561], [6.463, 11.771, 6.176], [0.8, 2.467, 6.245], [2.163, 5.078, 7.299], [4.144, 8.148, 10.738], [1.81, 3.15, 0.13], [11.949, 6.175, 7.412], [9.505, 9.327, 2.97], [8.772, 10.645, 10.339], [11.205, 5.155, 4.456], [1.248, 0.277, 8.33], [8.655, 1.422, 6.426], [3.527, 5.019, 10.293], [8.779, 0.911, 9.245], [8.215, 11.092, 0.532], [6.789, 11.217, 2.898], [1.279, 5.688, 4.403], [11.5, 11.669, 2.065], [6.656, 1.421, 1.402], [11.122, 3.967, 1.659], [10.604, 9.482, 0.059], [9.157, 12.231, 4.354], [11.506, 12.831, 6.656], [9.087, 7.282, 8.703], [1.727, 0.03, 1.414], [0.798, 3.418, 9.515], [6.847, 6.7, 6.726], [10.751, 4.798, 9.944], [5.75, 10.749, 11.418], [7.744, 8.289, 11.369], [1.03, 0.563, 11.3], [12.335, 7.909, 2.508], [11.675, 11.553, 9.683], [4.008, 12.602, 9.583], [9.177, 10.975, 7.358], [11.456, 8.254, 10.427], [1.19, 0.011, 4.533], [0.895, 2.841, 3.038], [9.494, 1.146, 1.699]]}}, "run_times": ["tight r²SCAN relaxation in our DFT code, 6 runs (100 atoms): 34 to 99 s each on 16 vCPUs (AMD EPYC, Intel Xeon).", "r²SCAN relaxations in our DFT code at a strain of each sign, 21 runs (100 atoms): 63 to 235 s each on 16 vCPUs (AMD EPYC, Intel Xeon)."]}